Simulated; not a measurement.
{"formula": "LaYS3", "space_group": "P2_1/m", "property": "effective masses", "method": {"name": "r²SCAN without spin–orbit coupling or phonons, as the bare bands' conductivity masses, averaged over each edge's carriers at 300 K", "program": "The DFT code and BoltzTraP2 26.3.1", "known_error": "In our tests against HSE06 with spin–orbit coupling, r²SCAN's mean masses were 8% off for the electrons of 12 semiconductors and 13% off for the holes of nine, which were mostly too light."}, "notes": ["A carrier's mass is the harmonic mean over directions.", "The distance to the next band is the least at one k-point, among the states within 0.1 eV of the edge.", "The remaining notes are on the crystal's structure and ground state.", "The gap in r²SCAN is typically 20 to 30% too narrow, by our tests."], "structure": {"cell": {"a": 11.136, "b": 4.028, "c": 21.773, "beta": 101.27}, "sites": [["La", "2e", 0.0912, 0.25, 0.364], ["La", "2e", 0.1998, 0.25, 0.0369], ["La", "2e", 0.309, 0.25, 0.2332], ["La", "2e", 0.698, 0.25, 0.2668], ["Y", "2e", 0.03, 0.25, 0.8502], ["Y", "2e", 0.1799, 0.25, 0.5462], ["Y", "2e", 0.4469, 0.25, 0.9165], ["Y", "2e", 0.523, 0.25, 0.5876], ["S", "2e", 0.0372, 0.25, 0.2297], ["S", "2e", 0.1249, 0.25, 0.663], ["S", "2e", 0.255, 0.25, 0.8233], ["S", "2e", 0.3636, 0.25, 0.4644], ["S", "2e", 0.453, 0.25, 0.134], ["S", "2e", 0.4935, 0.25, 0.7202], ["S", "2e", 0.6438, 0.25, 0.0137], ["S", "2e", 0.6575, 0.25, 0.4016], ["S", "2e", 0.7484, 0.25, 0.6732], ["S", "2e", 0.795, 0.25, 0.8649], ["S", "2e", 0.914, 0.25, 0.5363], ["S", "2e", 0.9423, 0.25, 0.0565]], "relaxed_in": "r²SCAN", "starting_structure": "a calculated one from the Materials Project"}, "values": {"electron_mass_mₑ": 0.52, "electron_masses_by_direction_mₑ": {"along b": 0.4, "at 7° from c": 0.58, "at 7° from the normal to the bc plane": 0.62}, "electron_density_of_states_mass_mₑ": 0.5, "effective_density_of_conduction_states_at_300_K_per_cm3": 9e+18, "conduction_bottom_at": "Γ", "distance_to_the_next_conduction_band_eV": 0.15, "hole_mass_mₑ": 0.83, "hole_masses_by_direction_mₑ": {"at 13° from the normal to the bc plane": 0.46, "along b": 1.2, "at 13° from c": 1.7}, "hole_density_of_states_mass_mₑ": 0.81, "effective_density_of_valence_states_at_300_K_per_cm3": 1.8e+19, "valence_top_at": "Γ", "distance_to_the_next_valence_band_eV": 0.08}, "ground_state": {"method": "r²SCAN", "program": "dft", "energy_above_hull_meV_per_atom": 0, "magnetic_order": "none"}, "run_times": {"this_property": ["r²SCAN single point with band energies, 6 runs (40 atoms, 10 k-points): from 27 s (bands at 38 k-points) to 2.3 min (bands at 150 k-points) on 16 vCPUs (AMD EPYC), summing to 8.6 min.", "BoltzTraP2, band interpolation and Boltzmann transport (40 atoms, 7 bands, 248 irreducible k-points): 8 s on 4 vCPUs (AMD EPYC).", "Together these used 2.3 vCPU-hours."]}}